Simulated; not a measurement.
{"formula": "RbMgAsI6", "space_group": "P312", "property": "spin–orbit splittings at the band edges", "method": {"name": "r²SCAN with spin–orbit coupling", "program": "dft", "known_error": "In our tests on 11 semiconductors with no atom heavier than tellurium, r²SCAN's split-off energies were typically 5% under the measured ones (in Carrier and Wei, arXiv:cond-mat/0403409), while its gaps are usually too narrow, and its spin splittings have had only one test against measurement (Sakano et al., arXiv:1205.3005)."}, "notes": ["The bands, and so the gap, were made self-consistent with spin–orbit coupling, with no atom moved.", "Coordinates of k are in the reciprocal axes of the conventional cell.", "The remaining notes are on the crystal's structure and ground state.", "The gap of a halide in r²SCAN+rVV10 is typically 25 to 35% too narrow, by our tests.", "With spin–orbit coupling a gap in r²SCAN+rVV10 is usually too narrow, so it needn't be nearer the real one than the gap without."], "structure": {"cell": {"a": 7.432, "c": 7.933}, "sites": [["Rb", "1a", 0, 0, 0], ["Mg", "1d", "1/3", "2/3", 0.5], ["As", "1f", "2/3", "1/3", 0.5], ["I", "6l", 0.3695, 0.003, 0.7104]], "relaxed_in": "r²SCAN+rVV10", "starting_structure": "a calculated one from the Alexandria database"}, "values": {"r²SCAN_gap_without_the_coupling_eV": 2.74, "r²SCAN_gap_with_the_coupling_eV": 2.47, "valence_top_at": "H", "conduction_bottom_at": "near k = (0.33, 0.33, 0.25)", "valence_spin_splitting_meV": 180, "conduction_spin_splitting_meV": 84}, "ground_state": {"method": "r²SCAN+rVV10", "program": "dft", "energy_above_hull_meV_per_atom": 56, "magnetic_order": "none"}, "notes_on_the_results": {"notes": ["Without the coupling, neither edge is a threefold level that lies clear of the other bands, so no split-off energy is given.", "Spins at the valence edge: the band's two branches lie 177 meV apart, with their spins along [0 0 1]. The edge is a valley away from the k-points at which time reversal makes them meet, so it has no linear coefficient. Of such points the band comes nearest to the edge at A, 67 meV lower, near which its branches part by 2αk, with α of 0.18 eV Å along [0 0 1] and next to nothing across it.", "Spins at the conduction edge: the band's two branches lie 84 meV apart, with their spins along [0 0 1]. The edge is a valley away from the k-points at which time reversal makes them meet, so it has no linear coefficient. Of such points the band comes nearest to the edge at A, 120 meV higher, near which its branches part by 2αk, with α of 0.34 eV Å along [0 0 1] and 0.29 across it."]}, "run_times": {"this_property": ["r²SCAN single point, 2 runs (9 atoms): 11 s (3×3×3 k-mesh) and 23 s (5×5×5 k-mesh) on 4 vCPUs (Intel Xeon).", "r²SCAN single point with band energies, 3 runs (9 atoms, 3×3×3 k-mesh): from 29 s (bands at 40 k-points) to 30 s (bands at 36 k-points) on 4 vCPUs (Intel Xeon), summing to 88 s.", "r²SCAN+SOC single point with band energies (9 atoms, 3×3×3 k-mesh, with a search for the band edges over many further k-points): 44 s on 16 vCPUs (Intel Xeon).", "Together these used 20 vCPU-minutes."]}}